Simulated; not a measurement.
{"formula": "TiSi2", "space_group": "P6_222", "property": "Raman spectrum", "method": {"name": "harmonic modes at Γ, from force constants by perturbation theory in r²SCAN", "program": "The DFT code, with our own scripts for the modes and their symmetries", "known_error": "In our tests on 8 metals, half of 23 measured Raman lines were met within 2.1%, but three were 13 to 15% off."}, "notes": ["Only a few kinds of bond are examined in naming a mode's motion, so it may also stretch others.", "The lines' areas aren't calculated.", "The k-points can move a metal's low modes far: in our tests a denser mesh raised one by half in one metal, and made a large imaginary one real in another."], "caution": "Some of these results are doubtful; see the notes after them.", "values": {"lines_allowed_by_symmetry": 9, "strongest_line_cm-1": null, "strongest_line_percent_of_area": null, "strongest_line_efficiency_1e-9_per_cm_per_sr": null, "total_efficiency_1e-9_per_cm_per_sr": null, "lines": [{"frequency_cm-1": 210, "symmetry": "E1", "kinetic_energy_and_motion": "Si 70%, Ti 30%"}, {"frequency_cm-1": 242, "symmetry": "E2", "kinetic_energy_and_motion": "Si 76%, Ti 24%; stretches Si–Si and Ti–Si"}, {"frequency_cm-1": 249, "symmetry": "E1", "kinetic_energy_and_motion": "Si 82%, Ti 18%"}, {"frequency_cm-1": 285, "symmetry": "E2", "kinetic_energy_and_motion": "Si 55%, Ti 45%"}, {"frequency_cm-1": 302, "symmetry": "E1", "kinetic_energy_and_motion": "Ti 66%, Si 34%; stretches Ti–Si"}, {"frequency_cm-1": 314, "symmetry": "A1", "kinetic_energy_and_motion": "Si 100%; stretches Si–Si and Ti–Si"}, {"frequency_cm-1": 332, "symmetry": "E2", "kinetic_energy_and_motion": "Si 88%; stretches Si–Si"}, {"frequency_cm-1": 363, "symmetry": "E1", "kinetic_energy_and_motion": "Si 60%, Ti 40%; stretches Ti–Si"}, {"frequency_cm-1": 383, "symmetry": "E2", "kinetic_energy_and_motion": "Si 81%, Ti 19%"}], "optical_modes_by_where_symmetry_allows_them": {"Raman": "A1 + 4E2", "infrared": "2A2", "Raman and infrared": "4E1", "neither Raman nor infrared": "3B1 + 2B2"}}, "structure": {"cell": {"a": 4.708, "c": 6.555}, "sites": [["Ti", "3c", 0.5, 0, 0], ["Si", "6i", 0.1615, 0.323, 0]], "relaxed_in": "r²SCAN", "starting_structure": "a calculated one from the Materials Cloud three-dimensional crystals database, as copied in the data set Massive Atomic Diversity"}, "ground_state": {"method": "r²SCAN", "program": "dft", "energy_above_hull_meV_per_atom": 38, "magnetic_order": "none"}, "notes_on_the_results": {"notes": ["In r²SCAN the crystal has no gap, so any laser would be in resonance.", "A separate calculation of its harmonic spectrum, by frozen waves, found no imaginary mode at its own wavevectors.", "The remaining notes are on the crystal's structure and ground state.", "The crystal lies 38 meV per atom above another structure of this formula, one from the Materials Project in space group Cmcm.", "Another structure of this formula, a measured one (COD 1532210) in space group Fddd, lies 15 meV per atom below the crystal."]}, "run_times": {"this_property": ["r²SCAN DFPT Γ-point phonons with their ground state (9 atoms, 968 k-points): 4.1 min on 16 vCPUs (AMD EPYC)."]}}